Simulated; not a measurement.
{"formula": "Ba2PdGa", "space_group": "R3m", "property": "orbital make-up of the electronic states", "method": {"name": "r²SCAN+rVV10, with Löwdin's projections of the states", "program": "our DFT code", "known_error": "In our tests on 61 crystals, our DFT code and VASP agreed within 0.05 eV on a centre and 1 point on a share nine times in ten, but another choice of orbitals often changes a share by 10 to 60% of itself, and typically moves a centre by 0.1 eV, or by 0.3 for an early metal's d and 0.7 for a metal's p."}, "notes": ["Our DFT code projects the states on free atoms' orbitals, made orthogonal by Löwdin's method, and our own script averages over energy, so counts and shares are approximate.", "A shell's centre is the mean energy of the middle 80% of its filled states, over all its element's atoms, and its marks are the means around their 10% and 90% points. Its count includes its share of the bonds, so a formally empty shell has one too.", "Energies are from the Fermi level, and states are counted down to −12 eV, or −17 for Ba 5p, Ga 4s and Ga 4p. A shell may have gaps between its marks, so its centre is a mean and needn't be a level. Weight in a distant band can pull a mark far out, and the centre too.", "Densities of states are of both spins, and are converged to about 5%, except beside narrow peaks and in dips. Those at the Fermi level are averaged over about 0.1 eV, so beside a steep edge they take in its tail.", "The rest of the states lies in shells that aren't named, such as most elements' outer s, or in no orbital, as between the atoms. Most metals' empty p shells aren't projected on, so their neighbours' counts and shares take in part of that weight.", "The empty d shell of Ba is projected on for the shares, and not for the counts.", "The d shell of Ba is wide enough to take in part of the neighbours' states, so its weight at the Fermi level can be too high.", "These states are calculated without spin–orbit coupling, which would split Ba 5p."], "caution": "The crystal's structure or ground state is in some doubt; see the notes after the results.", "values": {"filled_shells": {"Ba 5p": {"electrons_per_atom": 6.0, "centre_eV": -14.18, "lower_mark_eV": -14.4, "upper_mark_eV": -14.0}, "Pd 4d": {"electrons_per_atom": 9.5, "centre_eV": -3.06, "lower_mark_eV": -3.7, "upper_mark_eV": -2.3}, "Ga 4s": {"electrons_per_atom": 1.6, "centre_eV": -6.0, "lower_mark_eV": -7.0, "upper_mark_eV": -1.5}, "Ga 4p": {"electrons_per_atom": 2.7, "centre_eV": -1.78, "lower_mark_eV": -5.8, "upper_mark_eV": -0.2}}, "states_at_the_fermi_level_per_eV_per_atom": 0.73, "mean_states_per_eV_per_atom_in_ranges_from_the_fermi_level": {"−1.5 to 0 eV": 0.59, "−0.3 to 0 eV": 0.83, "0 to 0.3 eV": 0.79, "0 to 1.5 eV": 1.11}, "shares_at_the_fermi_level_percent": {"Ba 5d": 49, "Ga 4p": 26, "Pd 4d": 7, "Ga 4s": 2, "the rest": 16}, "states_at_the_fermi_level_per_eV_per_atom_of_its_element": {"Ba 5d": 0.71, "Pd 4d": 0.2, "Ga 4s": 0.052, "Ga 4p": 0.77}}, "structure": {"cell": {"a": 4.511, "c": 25.917}, "sites": [["Ba", "3a", 0, 0, 0], ["Ba", "3a", 0, 0, 0.1651], ["Pd", "3a", 0, 0, 0.4159], ["Ga", "3a", 0, 0, 0.7492]], "relaxed_in": "r²SCAN+rVV10", "starting_structure": "a calculated one from the Alexandria database"}, "ground_state": {"method": "r²SCAN+rVV10", "program": "our DFT code", "energy_above_hull_meV_per_atom": 6, "magnetic_order": "ferromagnetic", "kind_of_order_is_decided_in_this_method": false}, "notes_on_the_results": {"notes": ["Within 1.5 eV of the Fermi level the density of states, per eV and atom and averaged over about 0.1 eV, is highest (1.99) at +1.05 eV. Within 1.5 eV of the Fermi level it is lowest (0.24) at −1.20 eV.", "The remaining notes are on the crystal's structure and ground state.", "The magnetic order is undecided, since no order with opposed spins was tried. DFT often gives a metal weak moments that the real one lacks, so this one's may not be real."]}, "run_times": {"this_property": ["Our DFT code, r²SCAN+rVV10 single point with density of states, 2 runs (4 atoms, 9×9×9 k-mesh, 17×17×17 k-mesh for the density of states, spin-polarised): 84 s each on 16 vCPUs (AMD EPYC).", "Of these, the runs added for the analysis of the shells (methods run: r²SCAN+rVV10) used 22 vCPU-minutes.", "Of these, the runs added for the analysis of the Fermi level (methods run: r²SCAN+rVV10) used 22 vCPU-minutes.", "A calculation may also rest on runs that weren't added for it."]}}